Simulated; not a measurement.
{"formula": "YAgSnSe3", "space_group": "Cmcm", "property": "spin–orbit splittings at the band edges", "method": {"name": "r²SCAN with spin–orbit coupling", "program": "dft", "known_error": "In our tests on 11 semiconductors with no atom heavier than tellurium, r²SCAN's split-off energies were typically 5% under the measured ones (in Carrier and Wei, arXiv:cond-mat/0403409), while its gaps are usually too narrow, and its spin splittings have had only one test against measurement (Sakano et al., arXiv:1205.3005)."}, "notes": ["The bands, and so the gap, were made self-consistent with spin–orbit coupling, with no atom moved.", "The crystal has an inversion, which with time reversal keeps every level twofold, so no band's spins are split.", "Coordinates of k are in the reciprocal axes of the conventional cell.", "The remaining notes are on the crystal's structure and ground state.", "r²SCAN puts Cu's and Ag's filled d levels too high, so such a compound's gap is typically 0.6 to 1.1 eV too narrow, and can close."], "values": {"r²SCAN_gap_without_the_coupling_eV": 1.13, "r²SCAN_gap_with_the_coupling_eV": 1.09, "valence_top_at": "Γ", "conduction_bottom_at": "zone-boundary point k = (0.5, 0.5, 0)", "valence_spin_splitting_meV": 0, "valence_spin_splitting_coefficient_α_eV_Å": 0, "conduction_spin_splitting_meV": 0, "conduction_spin_splitting_coefficient_α_eV_Å": 0}, "structure": {"cell": {"a": 4.114, "b": 13.544, "c": 10.736}, "sites": [["Ag", "4c", 0, 0.4705, 0.25], ["Y", "4a", 0, 0, 0], ["Sn", "4c", 0, 0.7569, 0.25], ["Se", "4c", 0, 0.0962, 0.25], ["Se", "8f", 0, 0.3569, 0.0562]], "relaxed_in": "r²SCAN", "starting_structure": "a calculated one from the Open Quantum Materials Database"}, "ground_state": {"method": "r²SCAN", "program": "dft", "energy_above_hull_meV_per_atom": 91, "magnetic_order": "none"}, "notes_on_the_results": {"notes": ["Without the coupling, neither edge is a threefold level that lies clear of the other bands, so no split-off energy is given."]}, "run_times": {"this_property": ["r²SCAN+SOC single point with band energies (12 atoms, 48 k-points, with a search for the band edges over many further k-points): 14 s on 16 vCPUs (AMD EPYC)."]}}